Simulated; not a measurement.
{"formula": "NiMn2Se4", "space_group": "C2/m", "property": "orbital make-up of the electronic states", "method": {"name": "r²SCAN, with Löwdin's projections of the states", "program": "our DFT code", "known_error": "In our tests on 61 crystals, our DFT code and VASP agreed within 0.05 eV on a centre and 1 point on a share nine times in ten, but another choice of orbitals often changes a share by 10 to 60% of itself, and typically moves a centre by 0.1 eV, or by 0.3 for an early metal's d and 0.7 for a metal's p."}, "notes": ["Our DFT code projects the states on free atoms' orbitals, made orthogonal by Löwdin's method, and our own script averages over energy, so counts and shares are approximate.", "A shell's centre is the mean energy of the middle 80% of its filled states, over all its element's atoms, and its marks are the means around their 10% and 90% points. Its count includes its share of the bonds, so a formally empty shell has one too.", "Energies are from the Fermi level, and states are counted down to −12 eV, or −17 for Se 4p. A shell may have gaps between its marks, so its centre is a mean and needn't be a level. Weight in a distant band can pull a mark far out, and the centre too.", "Densities of states are of both spins, and are converged to about 5%, except beside narrow peaks and in dips. Those at the Fermi level are averaged over about 0.1 eV, so beside a steep edge they take in its tail.", "The rest of the states lies in shells that aren't named, such as most elements' outer s, or in no orbital, as between the atoms. Most metals' empty p shells aren't projected on, so their neighbours' counts and shares take in part of that weight.", "These states are calculated without spin–orbit coupling, which would split Se 4p.", "The remaining notes are on the crystal's structure and ground state.", "Without a U, r²SCAN can turn an insulating sulfide or selenide with moments into a metal, as r²SCAN did GaV₄S₈ in our tests, though most such metals had no gap in HSE06 either.", "r²SCAN can give a metal moments that are too large, or that the real one lacks, and can choose the wrong order."], "caution": "The crystal's structure or ground state is in some doubt; see the notes after the results.", "values": {"filled_shells": {"Ni 3d": {"electrons_per_atom": 8.6, "centre_eV": -2.37, "lower_mark_eV": -4.3, "upper_mark_eV": -1.1}, "Mn 3d": {"electrons_per_atom": 5.3, "centre_eV": -3.41, "lower_mark_eV": -4.8, "upper_mark_eV": -1.5}, "Se 4p": {"electrons_per_atom": 4.7, "centre_eV": -3.45, "lower_mark_eV": -5.7, "upper_mark_eV": -1.0}}, "states_at_the_fermi_level_per_eV_per_atom": 0.32, "mean_states_per_eV_per_atom_in_ranges_from_the_fermi_level": {"−1.5 to 0 eV": 0.58, "−0.3 to 0 eV": 0.38, "0 to 0.3 eV": 0.35, "0 to 1.5 eV": 0.41}, "shares_at_the_fermi_level_percent": {"Se 4p": 60, "Mn 3d": 22, "Ni 3d": 13, "the rest": 5}, "states_at_the_fermi_level_per_eV_per_atom_of_its_element": {"Ni 3d": 0.28, "Mn 3d": 0.24, "Se 4p": 0.34}}, "structure": {"cell": {"a": 12.894, "b": 3.668, "c": 6.366, "beta": 117.73}, "sites": [["Ni", "2a", 0, 0, 0], ["Mn", "4i", 0.2603, 0, 0.2777], ["Se", "4i", 0.1146, 0, 0.4474], ["Se", "4i", 0.3709, 0, 0.0267]], "relaxed_in": "r²SCAN", "starting_structure": "a calculated one from the Alexandria database"}, "ground_state": {"method": "r²SCAN", "program": "our DFT code", "energy_above_hull_meV_per_atom": 33, "magnetic_order": "ferrimagnetic"}, "notes_on_the_results": {"notes": ["Within 1.5 eV of the Fermi level the density of states, per eV and atom and averaged over about 0.1 eV, is highest (1.07) at the lower end of that range. Within 1.5 eV of the Fermi level it is lowest (0.23) at +0.85 eV.", "The remaining notes are on the crystal's structure and ground state.", "Another structure of this formula, one from Alexandria in space group Fd-3m, lies 18 meV per atom below the crystal."]}, "run_times": {"this_property": ["Our DFT code, r²SCAN single point with density of states (7 atoms, 700 k-points, 4,332-point k-mesh for the density of states, spin-polarised): 90 s on 16 vCPUs (AMD EPYC)."]}}